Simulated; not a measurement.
{"series": "Wet etching by HF, with 3 further water molecules: Si(OH)₃ bound to another Si through O", "what_changes": "the group that leaves", "about": "These values are gathered from the members' own records, and the series may have further members that aren't given here. A pair of members is compared in the methods that have both. The methods disagree on it if two put it in opposite orders, each by more than any stated margin, and it's otherwise too close to tell if one is within that margin. Signs are counted likewise. A percentage is null where the mean size is within the margin. Agreement between methods doesn't show that they're right.", "quantities": [{"quantity": "the free-energy barrier at 25 °C, in kJ/mol, as the largest rise from the separate reactants, their complex or an intermediate", "methods_and_checks": ["Each cluster is a free molecule, whose name gives the bond that breaks after a dash, or as atoms 1 and 2 of its SMILES, and one step's rate isn't a film's etch rate. The functionals' values are def2-TZVPD single points by PySCF 2.15.1, in SMD water unless another continuum is named, on B3LYP-D4's structures, which a learned potential proposed, and with B3LYP-D4's vibrations. Any CCSD(T) is Psi4 1.11's DLPNO, with MP2's correction to the basis limit and ωB97M-V's solvation. The separate reactants are the cluster alone, and the etchant with its waters, each at 1 mol/L but for water, which is pure. Every method's barrier is along the path whose top is the lowest found by ωB97M-V, though it may start from a minimum beside that path, and every method's highest free energy is on that same path, which needn't be the lowest by the other methods. These calculations missed their check against measurements. ωB97M-V's barriers are 13 kJ/mol (17%) off on average for molecules in water, and order 49 of 53 clearly different pairs rightly, but its differences are about as far off as the measured ones are large. Against films' etch rates it's 27 kJ/mol (30%) off for Si, Ge and their compounds, and 44 (54%) too low for metals' oxides. It orders only 24 of 35 clear pairs of films rightly, and wrongly makes nitride faster than silica in dilute HF, and Ge slower than Si in H₂O₂."], "members": [{"member": "Si(OH)₃–OSiH₃", "note": "Associative.", "ωB97M-V": 56.7, "PBE0-D3(BJ)": 58.3, "r²SCAN-D4": 49.1, "LC-ωPBE-D3(BJ)": 59.0, "CCSD(T)": 66.8, "ωB97M-V in C-PCM": 67.5}, {"member": "Si(OH)₃–OSi(CH₃)₃", "note": "Associative.", "ωB97M-V": 62.7, "PBE0-D3(BJ)": 62.9, "r²SCAN-D4": 53.6, "LC-ωPBE-D3(BJ)": 63.2, "ωB97M-V in C-PCM": 80.7}, {"member": "Si(OH)₃–OSi(NH₂)₃", "note": "Associative.", "ωB97M-V": 42.1, "PBE0-D3(BJ)": 49.6, "r²SCAN-D4": 44.5, "LC-ωPBE-D3(BJ)": 49.9, "ωB97M-V in C-PCM": 42.6}, {"member": "Si(OH)₃–OSi(OH)₃", "note": "Associative.", "ωB97M-V": 58.3, "PBE0-D3(BJ)": 54.5, "r²SCAN-D4": 47.8, "LC-ωPBE-D3(BJ)": 59.5, "CCSD(T)": 71.1, "ωB97M-V in C-PCM": 62.7}, {"member": "Si(OH)₃–OSi(OSiH₃)₃", "note": "Associative.", "ωB97M-V": 59.5, "PBE0-D3(BJ)": 63.0, "r²SCAN-D4": 53.3, "LC-ωPBE-D3(BJ)": 63.4, "ωB97M-V in C-PCM": 66.2}, {"member": "Si(OH)₃–OSi(OH)₂F", "note": "Associative.", "ωB97M-V": 46.6, "PBE0-D3(BJ)": 47.1, "r²SCAN-D4": 38.1, "LC-ωPBE-D3(BJ)": 49.5, "ωB97M-V in C-PCM": 56.7}, {"member": "Si(OH)₃–OSi(OH)F₂", "note": "Associative.", "ωB97M-V": 37.0, "PBE0-D3(BJ)": 37.0, "r²SCAN-D4": 29.4, "LC-ωPBE-D3(BJ)": 39.7, "ωB97M-V in C-PCM": 45.8}, {"member": "Si(OH)₃–OSiF₃", "note": "Associative.", "ωB97M-V": 40.9, "PBE0-D3(BJ)": 44.5, "r²SCAN-D4": 35.6, "LC-ωPBE-D3(BJ)": 47.1, "ωB97M-V in C-PCM": 51.1}], "agreement": {"margin": 4.0, "all methods": {"on_each_member's_sign": {"agree": 8, "disagree": 0}, "on_each_pair's_order": {"agree": 17, "disagree": 3, "too_close_to_tell": 8}}, "PBE0-D3(BJ) against ωB97M-V": {"on_each_member's_sign": {"agree": 8, "disagree": 0}, "on_each_pair's_order": {"agree": 20, "disagree": 0, "too_close_to_tell": 8}, "mean_difference": 1.64, "mean_absolute_difference_as_percent_of_the_mean_size": 5.1, "mean_absolute_difference_in_changes_between_members_as_percent_of_their_mean_size": 32.6}, "r²SCAN-D4 against ωB97M-V": {"on_each_member's_sign": {"agree": 8, "disagree": 0}, "on_each_pair's_order": {"agree": 19, "disagree": 1, "too_close_to_tell": 8}, "mean_difference": -6.55, "mean_absolute_difference_as_percent_of_the_mean_size": 14.2, "mean_absolute_difference_in_changes_between_members_as_percent_of_their_mean_size": 35.0}, "LC-ωPBE-D3(BJ) against ωB97M-V": {"on_each_member's_sign": {"agree": 8, "disagree": 0}, "on_each_pair's_order": {"agree": 19, "disagree": 0, "too_close_to_tell": 9}, "mean_difference": 3.44, "mean_absolute_difference_as_percent_of_the_mean_size": 6.8, "mean_absolute_difference_in_changes_between_members_as_percent_of_their_mean_size": 24.5}, "ωB97M-V in C-PCM against ωB97M-V": {"on_each_member's_sign": {"agree": 8, "disagree": 0}, "on_each_pair's_order": {"agree": 21, "disagree": 0, "too_close_to_tell": 7}, "mean_difference": 8.69, "mean_absolute_difference_as_percent_of_the_mean_size": 17.2, "mean_absolute_difference_in_changes_between_members_as_percent_of_their_mean_size": 50.2}, "CCSD(T) against ωB97M-V": {"on_each_member's_sign": {"agree": 2, "disagree": 0}, "on_each_pair's_order": {"agree": 0, "disagree": 0, "too_close_to_tell": 1}, "mean_difference": 11.4, "mean_absolute_difference_as_percent_of_the_mean_size": 19.9, "mean_absolute_difference_in_changes_between_members_as_percent_of_their_mean_size": null}}}, {"quantity": "the path's highest free energy above the separate reactants at 25 °C, in kJ/mol", "methods_and_checks": ["Each cluster is a free molecule, whose name gives the bond that breaks after a dash, or as atoms 1 and 2 of its SMILES, and one step's rate isn't a film's etch rate. The functionals' values are def2-TZVPD single points by PySCF 2.15.1, in SMD water unless another continuum is named, on B3LYP-D4's structures, which a learned potential proposed, and with B3LYP-D4's vibrations. Any CCSD(T) is Psi4 1.11's DLPNO, with MP2's correction to the basis limit and ωB97M-V's solvation. The separate reactants are the cluster alone, and the etchant with its waters, each at 1 mol/L but for water, which is pure. Every method's barrier is along the path whose top is the lowest found by ωB97M-V, though it may start from a minimum beside that path, and every method's highest free energy is on that same path, which needn't be the lowest by the other methods. These calculations missed their check against measurements. ωB97M-V's barriers are 13 kJ/mol (17%) off on average for molecules in water, and order 49 of 53 clearly different pairs rightly, but its differences are about as far off as the measured ones are large. Against films' etch rates it's 27 kJ/mol (30%) off for Si, Ge and their compounds, and 44 (54%) too low for metals' oxides. It orders only 24 of 35 clear pairs of films rightly, and wrongly makes nitride faster than silica in dilute HF, and Ge slower than Si in H₂O₂."], "members": [{"member": "Si(OH)₃–OSiH₃", "ωB97M-V": 56.7, "PBE0-D3(BJ)": 58.3, "r²SCAN-D4": 49.1, "LC-ωPBE-D3(BJ)": 59.0, "CCSD(T)": 66.8, "ωB97M-V in C-PCM": 67.5}, {"member": "Si(OH)₃–OSi(CH₃)₃", "ωB97M-V": 62.7, "PBE0-D3(BJ)": 62.9, "r²SCAN-D4": 53.6, "LC-ωPBE-D3(BJ)": 63.2, "ωB97M-V in C-PCM": 80.7}, {"member": "Si(OH)₃–OSi(NH₂)₃", "ωB97M-V": 26.8, "PBE0-D3(BJ)": 28.4, "r²SCAN-D4": 20.8, "LC-ωPBE-D3(BJ)": 31.6, "ωB97M-V in C-PCM": 29.0}, {"member": "Si(OH)₃–OSi(OH)₃", "ωB97M-V": 58.3, "PBE0-D3(BJ)": 54.5, "r²SCAN-D4": 47.8, "LC-ωPBE-D3(BJ)": 59.5, "CCSD(T)": 71.1, "ωB97M-V in C-PCM": 62.7}, {"member": "Si(OH)₃–OSi(OSiH₃)₃", "ωB97M-V": 59.5, "PBE0-D3(BJ)": 63.0, "r²SCAN-D4": 53.3, "LC-ωPBE-D3(BJ)": 63.4, "ωB97M-V in C-PCM": 66.2}, {"member": "Si(OH)₃–OSi(OH)₂F", "ωB97M-V": 46.6, "PBE0-D3(BJ)": 47.1, "r²SCAN-D4": 38.1, "LC-ωPBE-D3(BJ)": 49.5, "ωB97M-V in C-PCM": 56.7}, {"member": "Si(OH)₃–OSi(OH)F₂", "ωB97M-V": 37.0, "PBE0-D3(BJ)": 37.0, "r²SCAN-D4": 28.3, "LC-ωPBE-D3(BJ)": 39.7, "ωB97M-V in C-PCM": 45.8}, {"member": "Si(OH)₃–OSiF₃", "ωB97M-V": 40.9, "PBE0-D3(BJ)": 44.5, "r²SCAN-D4": 35.6, "LC-ωPBE-D3(BJ)": 47.1, "ωB97M-V in C-PCM": 51.1}], "agreement": {"margin": 4.0, "all methods": {"on_each_member's_sign": {"agree": 8, "disagree": 0}, "on_each_pair's_order": {"agree": 21, "disagree": 1, "too_close_to_tell": 6}}, "PBE0-D3(BJ) against ωB97M-V": {"on_each_member's_sign": {"agree": 8, "disagree": 0}, "on_each_pair's_order": {"agree": 22, "disagree": 0, "too_close_to_tell": 6}, "mean_difference": 0.9, "mean_absolute_difference_as_percent_of_the_mean_size": 3.8, "mean_absolute_difference_in_changes_between_members_as_percent_of_their_mean_size": 17.5}, "r²SCAN-D4 against ωB97M-V": {"on_each_member's_sign": {"agree": 8, "disagree": 0}, "on_each_pair's_order": {"agree": 22, "disagree": 0, "too_close_to_tell": 6}, "mean_difference": -7.74, "mean_absolute_difference_as_percent_of_the_mean_size": 15.9, "mean_absolute_difference_in_changes_between_members_as_percent_of_their_mean_size": 14.2}, "LC-ωPBE-D3(BJ) against ωB97M-V": {"on_each_member's_sign": {"agree": 8, "disagree": 0}, "on_each_pair's_order": {"agree": 21, "disagree": 0, "too_close_to_tell": 7}, "mean_difference": 3.06, "mean_absolute_difference_as_percent_of_the_mean_size": 6.3, "mean_absolute_difference_in_changes_between_members_as_percent_of_their_mean_size": 14.8}, "ωB97M-V in C-PCM against ωB97M-V": {"on_each_member's_sign": {"agree": 8, "disagree": 0}, "on_each_pair's_order": {"agree": 23, "disagree": 0, "too_close_to_tell": 5}, "mean_difference": 8.9, "mean_absolute_difference_as_percent_of_the_mean_size": 18.3, "mean_absolute_difference_in_changes_between_members_as_percent_of_their_mean_size": 36.2}, "CCSD(T) against ωB97M-V": {"on_each_member's_sign": {"agree": 2, "disagree": 0}, "on_each_pair's_order": {"agree": 0, "disagree": 0, "too_close_to_tell": 1}, "mean_difference": 11.4, "mean_absolute_difference_as_percent_of_the_mean_size": 19.9, "mean_absolute_difference_in_changes_between_members_as_percent_of_their_mean_size": null}}}, {"quantity": "the free energy of the whole reaction with the neutral reagent, between separate molecules with no explicit water at 25 °C, in kJ/mol", "methods_and_checks": ["Each cluster is a free molecule, whose name gives the bond that breaks after a dash, or as atoms 1 and 2 of its SMILES, and one step's rate isn't a film's etch rate. The functionals' values are def2-TZVPD single points by PySCF 2.15.1, in SMD water unless another continuum is named, on B3LYP-D4's structures, which a learned potential proposed, and with B3LYP-D4's vibrations. Any CCSD(T) is Psi4 1.11's DLPNO, with MP2's correction to the basis limit and ωB97M-V's solvation. The separate reactants are the cluster alone, and the etchant with its waters, each at 1 mol/L but for water, which is pure.", "Against eight measured equilibria, ωB97M-V's net reactions are 28 kJ/mol (109%) too favourable for the four in which HF replaces a borate's OH, and 6 (47%) off on average for the rest.", "Against the NBS tables (Wagman et al., J. Phys. Chem. Ref. Data 11, Suppl. 2, 1982), ωB97M-V in SMD hydrates a lone HF 14 kJ/mol (43%) too weakly, and a water 4 kJ/mol (16%) too strongly, which by itself makes the side with HF too high."], "members": [{"member": "Si(OH)₃–OSiH₃", "ωB97M-V": -29.5, "PBE0-D3(BJ)": -27.8, "r²SCAN-D4": -32.4, "LC-ωPBE-D3(BJ)": -26.5, "CCSD(T)": -28.0, "ωB97M-V in C-PCM": -26.4}, {"member": "Si(OH)₃–OSi(CH₃)₃", "ωB97M-V": -28.4, "PBE0-D3(BJ)": -26.6, "r²SCAN-D4": -31.7, "LC-ωPBE-D3(BJ)": -24.6, "CCSD(T)": -28.3, "ωB97M-V in C-PCM": -26.0}, {"member": "Si(OH)₃–OSi(NH₂)₃", "ωB97M-V": -28.2, "PBE0-D3(BJ)": -23.2, "r²SCAN-D4": -28.6, "LC-ωPBE-D3(BJ)": -23.5, "CCSD(T)": -28.8, "ωB97M-V in C-PCM": -26.4}, {"member": "Si(OH)₃–OSi(OH)₃", "ωB97M-V": -34.1, "PBE0-D3(BJ)": -32.7, "r²SCAN-D4": -37.0, "LC-ωPBE-D3(BJ)": -31.2, "CCSD(T)": -33.4, "ωB97M-V in C-PCM": -30.8}, {"member": "Si(OH)₃–OSi(OSiH₃)₃", "ωB97M-V": -29.6, "PBE0-D3(BJ)": -28.5, "r²SCAN-D4": -32.6, "LC-ωPBE-D3(BJ)": -25.2, "CCSD(T)": -31.5, "ωB97M-V in C-PCM": -28.4}, {"member": "Si(OH)₃–OSi(OH)₂F", "ωB97M-V": -32.3, "PBE0-D3(BJ)": -30.6, "r²SCAN-D4": -34.7, "LC-ωPBE-D3(BJ)": -29.4, "CCSD(T)": -31.2, "ωB97M-V in C-PCM": -28.9}, {"member": "Si(OH)₃–OSi(OH)F₂", "ωB97M-V": -36.7, "PBE0-D3(BJ)": -35.0, "r²SCAN-D4": -39.1, "LC-ωPBE-D3(BJ)": -33.9, "CCSD(T)": -35.3, "ωB97M-V in C-PCM": -33.4}, {"member": "Si(OH)₃–OSiF₃", "ωB97M-V": -34.9, "PBE0-D3(BJ)": -33.1, "r²SCAN-D4": -37.2, "LC-ωPBE-D3(BJ)": -32.0, "CCSD(T)": -33.7, "ωB97M-V in C-PCM": -31.2}], "agreement": {"margin": 4.0, "all methods": {"on_each_member's_sign": {"agree": 8, "disagree": 0}, "on_each_pair's_order": {"agree": 10, "disagree": 0, "too_close_to_tell": 18}}, "PBE0-D3(BJ) against ωB97M-V": {"on_each_member's_sign": {"agree": 8, "disagree": 0}, "on_each_pair's_order": {"agree": 14, "disagree": 0, "too_close_to_tell": 14}, "mean_difference": 2.02, "mean_absolute_difference_as_percent_of_the_mean_size": 6.4, "mean_absolute_difference_in_changes_between_members_as_percent_of_their_mean_size": null}, "r²SCAN-D4 against ωB97M-V": {"on_each_member's_sign": {"agree": 8, "disagree": 0}, "on_each_pair's_order": {"agree": 14, "disagree": 0, "too_close_to_tell": 14}, "mean_difference": -2.45, "mean_absolute_difference_as_percent_of_the_mean_size": 7.7, "mean_absolute_difference_in_changes_between_members_as_percent_of_their_mean_size": null}, "LC-ωPBE-D3(BJ) against ωB97M-V": {"on_each_member's_sign": {"agree": 8, "disagree": 0}, "on_each_pair's_order": {"agree": 14, "disagree": 0, "too_close_to_tell": 14}, "mean_difference": 3.43, "mean_absolute_difference_as_percent_of_the_mean_size": 10.8, "mean_absolute_difference_in_changes_between_members_as_percent_of_their_mean_size": null}, "CCSD(T) against ωB97M-V": {"on_each_member's_sign": {"agree": 8, "disagree": 0}, "on_each_pair's_order": {"agree": 10, "disagree": 0, "too_close_to_tell": 18}, "mean_difference": 0.438, "mean_absolute_difference_as_percent_of_the_mean_size": 3.4, "mean_absolute_difference_in_changes_between_members_as_percent_of_their_mean_size": null}, "ωB97M-V in C-PCM against ωB97M-V": {"on_each_member's_sign": {"agree": 8, "disagree": 0}, "on_each_pair's_order": {"agree": 11, "disagree": 0, "too_close_to_tell": 17}, "mean_difference": 2.78, "mean_absolute_difference_as_percent_of_the_mean_size": 8.8, "mean_absolute_difference_in_changes_between_members_as_percent_of_their_mean_size": null}}}]}